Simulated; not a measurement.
{"formula": "SrMgSF2", "space_group": "P4mm", "property": "orbital make-up of the electronic states", "method": {"name": "r²SCAN, with Löwdin's projections of the states", "program": "our DFT code", "known_error": "In our tests on 61 crystals, our DFT code and VASP agreed within 0.05 eV on a centre and 1 point on a share nine times in ten, but another choice of orbitals often changes a share by 10 to 60% of itself, and typically moves a centre by 0.1 eV, or by 0.3 for an early metal's d and 0.7 for a metal's p."}, "notes": ["Our DFT code projects the states on free atoms' orbitals, made orthogonal by Löwdin's method, and our own script averages over energy, so counts and shares are approximate.", "A shell's centre is the mean energy of the middle 80% of its filled states, over all its element's atoms, and its marks are the means around their 10% and 90% points. Its count includes its share of the bonds, so a formally empty shell has one too.", "What a shell has below the lowest energy that is counted, as in the 2s bands of N, O and F, is left out, so its count can be short.", "Energies are from the valence-band top, and states are counted down to −12 eV. A shell may have gaps between its marks, so its centre is a mean and needn't be a level. Weight in a distant band can pull a mark far out, and the centre too.", "The shares of the highest filled and the lowest empty state are means over any states that are degenerate with them. Those within 0.3 eV can differ, since a flatter band nearby can outweigh that state.", "The empty d shell of Sr is projected on for the shares, and not for the counts.", "The d shell of Sr is wide enough to take in part of the neighbours' states, so its weight in the filled states can be too high.", "The remaining notes are on the crystal's structure and ground state.", "The gap in r²SCAN is typically 20 to 30% too narrow, by our tests."], "caution": "Some of these results are doubtful; see the notes after them.", "values": {"filled_shells": {"S 3p": {"electrons_per_atom": 5.5, "centre_eV": -1.08, "lower_mark_eV": -1.6, "upper_mark_eV": -0.3}, "F 2p": {"electrons_per_atom": 5.8, "centre_eV": -5.28, "lower_mark_eV": -6.4, "upper_mark_eV": -4.5}}, "shares_within_0.3_eV_of_the_valence_band_top_percent": {"S 3p": 89, "Sr 4d": 8, "F 2p": 1, "the rest": 2}, "shares_within_0.3_eV_of_the_conduction_band_bottom_percent": {"Sr 4d": 9, "S 3p": 3, "F 2p": 1, "the rest": 86}, "shares_of_the_highest_filled_state_percent": {"S 3p": 93, "Sr 4d": 5, "the rest": 2}, "shares_of_the_lowest_empty_state_percent": {"Sr 4d": 7, "S 3p": 2, "the rest": 91}}, "structure": {"cell": {"a": 3.948, "c": 5.602}, "sites": [["Sr", "1a", 0, 0, 0], ["Mg", "1b", 0.5, 0.5, 0.4005], ["S", "1b", 0.5, 0.5, 0.8298], ["F", "2c", 0.5, 0, 0.3096]], "relaxed_in": "r²SCAN", "starting_structure": "a calculated one from the Alexandria database"}, "ground_state": {"method": "r²SCAN", "program": "our DFT code", "energy_above_hull_meV_per_atom": 78, "magnetic_order": "none"}, "notes_on_the_results": {"notes": ["The rest of the states lies in shells that aren't named, such as most elements' outer s, or in no orbital, as between the atoms. At the conduction-band bottom it is so large that the named shells are a poor description. Most metals' empty p shells aren't projected on, so their neighbours' counts and shares take in part of that weight."]}, "run_times": {"this_property": ["Our DFT code, r²SCAN single point with density of states, 2 runs (5 atoms, 245 k-points, 1,960-point k-mesh for the density of states): 15 to 17 s each on 4 vCPUs (AMD EPYC).", "Of these, the runs added for the analysis of the shells (methods run: r²SCAN) used 68 vCPU-seconds.", "Of these, the runs added for the analysis of the band edges (methods run: r²SCAN) used 60 vCPU-seconds.", "A calculation may also rest on runs that weren't added for it."]}}